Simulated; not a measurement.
{"formula": "Co3MnTe4", "space_group": "P-43m", "property": "dielectric response", "method": {"name": "r²SCAN+U (U = 2.3 eV on Co and 1.7 eV on Mn) finite displacements for the vibrations and the Born charges, by forces and Berry phases, and PBEsol+U (U = 3.32 eV on Co and 3.9 eV on Mn) perturbation theory for the electronic permittivity, at 0 K, in its magnetic order and averaged over that order's domains", "program": "dft", "known_error": "In our tests on magnetic insulators, nearly all with a U, PBEsol's electronic permittivity on its own structures was typically 17% above the measured one (17 crystals, whose mean errors ran from 5 to 40%), and in CrN, where it stood in as it does here, both permittivities were about 35% above those of one measured film."}, "notes": ["HSE06, or a U, can also open a gap in a crystal that is really a metal, and an insulator's response then doesn't apply to it.", "The indices and the reflectance, at normal incidence, hold well below the gap and above the vibrations, and the polarisability is by Clausius and Mossotti's relation.", "Tensors have x along a and y in the plane of a and b, and a Born tensor is that of the atom at its site's listed position, with a row for each direction of the field.", "The listed frequencies are harmonic, at Γ and transverse, with each degenerate set given once. Stability away from Γ wasn't calculated.", "The static permittivity is for a cell that keeps its shape, so it leaves out any part from a piezoelectric strain.", "The remaining notes are on the crystal's structure and ground state.", "r²SCAN can give a metal moments that are too large, or that the real one lacks, and can choose the wrong order.", "r²SCAN puts the magnetic metals Cr, Fe and Co too low in energy beside many of their compounds, so this crystal's energy above the hull may be too high."], "caution": "Some of these results are doubtful; see the notes after them.", "values": {"static_permittivity": 12.7, "electronic_permittivity": 11.1, "ionic_permittivity": 1.58, "refractive_index": 3.34, "principal_refractive_indices": [3.339, 3.339, 3.339], "birefringence": 0.0, "reflectance_below_the_gap": 0.291, "electronic_polarisability_Å3_per_formula_unit": 41.8, "static_permittivity_tensor": [[12.7, 0, 0], [0, 12.7, 0], [0, 0, 12.7]], "electronic_permittivity_tensor": [[11.1, 0, 0], [0, 11.1, 0], [0, 0, 11.1]], "born_charges_e": [{"site": "Co", "mean": 1.33, "tensor": [[2.23, 0, 0], [0, 0.88, 0], [0, 0, 0.88]]}, {"site": "Mn", "mean": 1.47}, {"site": "Te", "mean": -1.37, "tensor": [[-1.37, 0.28, 0.28], [0.28, -1.37, 0.28], [0.28, 0.28, -1.37]]}], "infrared_active_frequencies_cm-1": [81, 151, 192, 221], "permittivity_that_each_adds": [0.09, 0.74, 0.64, 0.11], "other_optical_frequencies_cm-1": [63, 124, 133, 172], "highest_polar_longitudinal_frequency_cm-1": 223}, "structure": {"cell": {"a": 5.941}, "sites": [["Co", "3c", 0, 0.5, 0.5], ["Mn", "1b", 0.5, 0.5, 0.5], ["Te", "4e", 0.2405, 0.2405, 0.2405]], "relaxed_in": "r²SCAN", "starting_structure": "a guess, made by putting other elements into a known structure and scaling its cell"}, "ground_state": {"method": "r²SCAN", "program": "dft", "energy_above_hull_meV_per_atom": 125, "magnetic_order": "antiferromagnetic"}, "notes_on_the_results": {"notes": ["In r²SCAN the gap is under 0.3 eV, so the crystal was relaxed again in r²SCAN+U, with a U of 2.3 eV on Co and 1.7 eV on Mn. These results are for that crystal, and the structure that is given is the one from which it began. The new cell is 8.3% larger, and its gap on the k-mesh is 0.94 eV.", "Perturbation theory here doesn't take r²SCAN with spin, so the electronic permittivity is PBEsol+U's, on the same structure. HSE06 gave no electronic permittivity. The response to a field didn't converge with the k-points of our usual mesh, and no finer one was run. So PBEsol stood in for HSE06, with a U of 3.32 eV on Co and 3.9 eV on Mn. In our tests PBEsol+U's value was 8 to 34% above HSE06's in seven magnets, and 81% in one with a narrow gap, so it doesn't compare well with another crystal's in HSE06.", "Of the 1.58 that the ions add to the mean permittivity, 0.74 comes from the vibration at 151 cm⁻¹ (kinetic energy 60% Co and 36% Mn) and 0.64 from that at 192 cm⁻¹ (70% Co and 24% Te). The polar vibrations' mean frequency, weighted by what each adds and taken over inverse squares, is 155 cm⁻¹.", "The lowest optical vibration's kinetic energy is 68% Te and 32% Co, and the highest one's 40% Co, 39% Mn and 22% Te.", "In r²SCAN+U the crystal relaxed again to a volume 8% larger than the given structure's. So the given structure's own values may differ.", "The crystal has no gap in r²SCAN, and a separate run found one of 1.21 eV in HSE06. Spin–orbit coupling, which is left out, may narrow this gap. In our tests on 257 tellurides, it took 0.2 eV off the gap in the median, and up to 0.6.", "With so narrow a gap the electronic permittivity can be far off.", "For comparison, the crystal was relaxed again and calculated wholly in PBEsol, with a U of 3.32 eV on Co and 3.9 eV on Mn. Against the new cell's, its volume there is 8.5% smaller. Its gap on the k-mesh is then 0.33 eV. That gives a mean electronic permittivity of 13.86 and a static one of 15.2, with the lowest vibration at 58 cm⁻¹. That relaxation, and any run in PBEsol with phonons or Berry phases, count in this record's times, but not in its values.", "A separate calculation in HSE06, on the structure that is given, and free to go on to a finer k-mesh, gave a mean electronic permittivity of 8.33.", "The remaining notes are on the crystal's structure and ground state.", "Started from a learned potential's guess instead, DFT relaxes the crystal into another form, with space group Cm and 25.76 Å³ per atom, which is 6 meV per atom lower, and which the energy above the hull doesn't count.", "In its magnetic order, a distortion strains the crystal by up to 2.2% and shifts atoms by up to 0.08 Å, which is averaged out in the structure that is given.", "The ground state's bands, in r²SCAN, touch or overlap only slightly, and that functional can close a real gap."]}, "run_times": {"this_property": ["r²SCAN+U single point, 4 runs (16 atoms, spin-polarised): from 20 s (16 k-points, light settings) to 41 s (32 k-points) on 4 vCPUs, summing to 1.9 min.", "r²SCAN+U single point, 2 runs (16 atoms, spin-polarised): 36 s (128 k-points) and 40 s (108 k-points) on 16 vCPUs (Intel Xeon).", "r²SCAN+U search for the lowest filling of the orbitals, 2 runs (16 atoms, 8 k-points, spin-polarised, light settings): 63 s to 1.8 min each on 4 vCPUs.", "r²SCAN+U relaxation (16 atoms, 48 k-points, spin-polarised, 5 steps): 55 s on 16 vCPUs (Intel Xeon).", "r²SCAN+U single point with band energies, 2 runs (16 atoms, 108 k-points, spin-polarised): 30 s (bands at 8 k-points) and 1.9 min (bands at 71 k-points) on 16 vCPUs (Intel Xeon).", "r²SCAN+U finite-difference Γ-point phonons with their ground state (16 atoms, 75 k-points, spin-polarised): 19 min on 16 vCPUs (Intel Xeon).", "r²SCAN+U single point with Berry-phase polarisation, 18 runs (16 atoms, 108 k-points, spin-polarised): 36 s to 2.9 min each on 16 vCPUs (Intel Xeon), summing to 30 min.", "HSE06 single point (16 atoms, 16 k-points, spin-polarised): 9.3 min on 16 vCPUs (Intel Xeon).", "HSE06 DFPT permittivity and Born charges with their ground state (16 atoms, 16 k-points, spin-polarised): 2.3 h on 32 vCPUs (Intel Xeon).", "PBEsol+U single point, 8 runs (16 atoms, spin-polarised): from 12 s (16 k-points, light settings) to 97 s (108 k-points) on 4 vCPUs, summing to 4.4 min.", "PBEsol+U single point (16 atoms, 128 k-points, spin-polarised): 39 s on 16 vCPUs (Intel Xeon).", "PBEsol+U search for the lowest filling of the orbitals, 3 runs (16 atoms, 8 k-points, spin-polarised, light settings): 10 s to 2.6 min each on 4 vCPUs, summing to 3.4 min.", "PBEsol+U single point with band energies, 4 runs (16 atoms, spin-polarised): from 36 s (108 k-points, bands at 8 k-points) to 1.7 min (100 k-points, bands at 79 k-points) on 16 vCPUs (Intel Xeon), summing to 3.9 min.", "PBEsol+U DFPT permittivity and Born charges with their ground state (16 atoms, 108 k-points, further k-points of its own for the field's response, spin-polarised): 3.9 min on 16 vCPUs (Intel Xeon).", "PBEsol+U relaxation (16 atoms, 48 k-points, spin-polarised, 6 steps): 49 s on 16 vCPUs (Intel Xeon).", "PBEsol+U DFPT Γ-point phonons, permittivity and Born charges with their ground state (16 atoms, 100 k-points, further k-points of its own for the field's response, spin-polarised): 13 min on 16 vCPUs (Intel Xeon).", "Together these used 96 vCPU-hours."]}}